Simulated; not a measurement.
{"formula": "Ti2Nb4C3S3", "space_group": "C2/c", "property": "orbital make-up of the electronic states", "method": {"name": "r²SCAN, with Löwdin's projections of the states", "program": "our DFT code", "known_error": "In our tests on 61 crystals, our DFT code and VASP agreed within 0.05 eV on a centre and 1 point on a share nine times in ten, but another choice of orbitals often changes a share by 10 to 60% of itself, and typically moves a centre by 0.1 eV, or by 0.3 for an early metal's d and 0.7 for a metal's p."}, "notes": ["Our DFT code projects the states on free atoms' orbitals, made orthogonal by Löwdin's method, and our own script averages over energy, so counts and shares are approximate.", "A shell's centre is the mean energy of the middle 80% of its filled states, over all its element's atoms, and its marks are the means around their 10% and 90% points. Its count includes its share of the bonds, so a formally empty shell has one too.", "Energies are from the Fermi level, and states are counted down to −17 eV. A shell may have gaps between its marks, so its centre is a mean and needn't be a level. Weight in a distant band can pull a mark far out, and the centre too.", "Densities of states are of both spins, and are converged to about 5%, except beside narrow peaks and in dips. Those at the Fermi level are averaged over about 0.1 eV, so beside a steep edge they take in its tail.", "The rest of the states lies in shells that aren't named, such as most elements' outer s, or in no orbital, as between the atoms. Most metals' empty p shells aren't projected on, so their neighbours' counts and shares take in part of that weight."], "values": {"filled_shells": {"Ti 3d": {"electrons_per_atom": 2.8, "centre_eV": -3.37, "lower_mark_eV": -8.2, "upper_mark_eV": -0.5}, "Nb 4d": {"electrons_per_atom": 4.1, "centre_eV": -4.03, "lower_mark_eV": null, "upper_mark_eV": -0.8}, "C 2p": {"electrons_per_atom": 3.3, "centre_eV": -4.52, "lower_mark_eV": -6.2, "upper_mark_eV": -3.3}, "S 3p": {"electrons_per_atom": 4.6, "centre_eV": -5.51, "lower_mark_eV": -7.3, "upper_mark_eV": -3.2}}, "states_at_the_fermi_level_per_eV_per_atom": 0.3, "mean_states_per_eV_per_atom_in_ranges_from_the_fermi_level": {"−1.5 to 0 eV": 0.27, "−0.3 to 0 eV": 0.32, "0 to 0.3 eV": 0.31, "0 to 1.5 eV": 0.66}, "shares_at_the_fermi_level_percent": {"Nb 4d": 53, "Ti 3d": 30, "S 3p": 8, "C 2p": 5, "the rest": 4}, "states_at_the_fermi_level_per_eV_per_atom_of_its_element": {"Ti 3d": 0.55, "Nb 4d": 0.48, "C 2p": 0.061, "S 3p": 0.092}}, "structure": {"cell": {"a": 9.882, "b": 5.718, "c": 11.828, "beta": 106.15}, "sites": [["Ti", "8f", 0.0521, 0.0837, 0.9039], ["Nb", "8f", 0.1151, 0.4189, 0.0948], ["Nb", "8f", 0.2174, 0.4156, 0.4052], ["C", "4c", 0.25, 0.25, 0], ["C", "8f", 0.0797, 0.2399, 0.5], ["S", "4e", 0, 0.589, 0.25], ["S", "8f", 0.164, 0.0813, 0.2497]], "relaxed_in": "r²SCAN", "starting_structure": "a calculated one from the Open Quantum Materials Database"}, "ground_state": {"method": "r²SCAN", "program": "our DFT code", "energy_above_hull_meV_per_atom": 0, "magnetic_order": "none"}, "notes_on_the_results": {"notes": ["Part of Nb 4d lies far down, among the s bands, which pull its lower mark down to −9.6 eV, so that isn't given as a value.", "Within 1.5 eV of the Fermi level the density of states, per eV and atom and averaged over about 0.1 eV, is highest (1.21) at the upper end of that range. Within 1.5 eV of the Fermi level it is lowest (0.14) at −1.10 eV."]}, "run_times": {"this_property": ["Our DFT code, r²SCAN single point with density of states (24 atoms, 147 k-points, 1,176-point k-mesh for the density of states): 76 s on 16 vCPUs (AMD EPYC)."]}}